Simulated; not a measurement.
{"formula": "NaZr2TiF11", "space_group": "C2/m", "property": "dielectric response", "method": {"name": "r²SCAN+U (U = 1.4 eV on Ti) finite displacements for the vibrations and the Born charges, by forces and Berry phases, and HSE06 perturbation theory for the electronic permittivity, at 0 K, in its magnetic order", "program": "dft", "known_error": "In our tests of this method on magnetic insulators in which HSE06 gave a value, most of them with a U, the electronic permittivity was typically 5% from the measured one (12 crystals, whose mean errors reached 10%), and the static one typically 7% (15, many measured at room temperature, whose mean errors reached 21%)."}, "notes": ["Perturbation theory here doesn't take r²SCAN with spin, so the electronic permittivity is HSE06's, on the same structure.", "The indices and the reflectance, at normal incidence, hold well below the gap and above the vibrations, and the polarisability is by Clausius and Mossotti's relation. A single permittivity is a mean over directions, and the single index and the reflectance follow from the mean electronic permittivity. The principal indices are listed lowest first, and the birefringence is their spread.", "Tensors have x along a and y in the plane of a and b, and a Born tensor is that of the atom at its site's listed position, with a row for each direction of the field. An element's sites are numbered in the structure's order.", "The listed frequencies are harmonic, at Γ and transverse, with each degenerate set given once, and a negative one is imaginary. Stability away from Γ wasn't calculated.", "The remaining notes are on the crystal's structure and ground state.", "In our tests on five chlorides and bromides, the gap in r²SCAN with a U was up to 1.5 eV too narrow. We have tested no fluoride, whose gap may be several eV too narrow.", "r²SCAN+U can choose the wrong magnetic order, or give one to a crystal that really has none."], "caution": "Some of these results are doubtful; see the notes after them.", "values": {"static_permittivity": null, "electronic_permittivity": 2.33, "ionic_permittivity": null, "refractive_index": 1.53, "principal_refractive_indices": [1.496, 1.517, 1.562], "birefringence": 0.066, "reflectance_below_the_gap": 0.043, "electronic_polarisability_Å3_per_formula_unit": 16.2, "static_permittivity_tensor": null, "electronic_permittivity_tensor": [[2.4, 0, 0.08], [0, 2.3, 0], [0.08, 0, 2.27]], "born_charges_e": [{"site": "Na", "mean": 1.2, "tensor": [[1.23, 0, 0.07], [0, 1.26, 0], [0.09, 0, 1.11]]}, {"site": "Zr", "mean": 4.73, "tensor": [[4.73, 0, -0.16], [0, 4.49, 0], [-0.09, 0, 4.97]]}, {"site": "Ti", "mean": 2.1, "tensor": [[2.09, 0, -0.11], [0, 2.3, 0], [0.04, 0, 1.91]]}, {"site": "F1", "mean": -1.23, "tensor": [[-1.12, 0, 1.19], [0, -0.61, 0], [0.73, 0, -1.97]]}, {"site": "F2", "mean": -1.2, "tensor": [[-0.76, 0, 0.35], [0, -0.92, 0], [0.63, 0, -1.91]]}, {"site": "F3", "mean": -1.13, "tensor": [[-1.92, 0, -0.57], [0, -0.65, 0], [-0.58, 0, -0.82]]}, {"site": "F4", "mean": -1.17, "tensor": [[-1.84, 0, -0.55], [0, -0.65, 0], [-0.66, 0, -1.02]]}, {"site": "F5", "mean": -1.13, "tensor": [[-0.66, -0.31, 0.18], [-0.23, -1.87, 0.54], [0.14, 0.4, -0.87]]}], "infrared_active_frequencies_cm-1": [-43, 58, 87, 115, 118, 139, 152, 204, 205, 216, 218, 226, 244, 294, 299, 328, 337, 395, 402, 456, 457, 496, 545, 608], "permittivity_that_each_adds": null, "other_optical_frequencies_cm-1": [27, 82, 86, 123, 133, 165, 175, 211, 231, 243, 256, 322, 376, 433, 473, 511, 554, 590], "highest_polar_longitudinal_frequency_cm-1": 666}, "structure": {"cell": {"a": 9.239, "b": 6.81, "c": 7.855, "beta": 116.3}, "sites": [["Na", "2a", 0, 0, 0], ["Zr", "4i", 0.4984, 0, 0.7679], ["Ti", "2c", 0, 0, 0.5], ["F", "2d", 0, 0.5, 0.5], ["F", "4g", 0, 0.3304, 0], ["F", "4i", 0.2531, 0, 0.6478], ["F", "4i", 0.2652, 0, 0.1075], ["F", "8j", 0.0122, 0.2087, 0.3037]], "relaxed_in": "r²SCAN+U (U = 1.4 eV on Ti)", "starting_structure": "a calculated one from the Materials Project"}, "ground_state": {"method": "r²SCAN+U", "program": "dft", "energy_above_hull_meV_per_atom": 12, "magnetic_order": "ferromagnetic", "kind_of_order_is_decided_in_this_method": false}, "notes_on_the_results": {"notes": ["The static permittivity is too unsure to count as a result. A vibration at Γ is imaginary, at 43i cm⁻¹, so in r²SCAN+U the crystal would distort, unless zero-point motion or heat holds it. The ions' response holds only at a minimum. Moving the atoms along the vibration at 43i cm⁻¹ would lower the space group to Cm. From the electrons and the real vibrations alone, the static permittivity would be 6.66 along b, and from 4.89 to 9.75 in the plane of a and c, with a mean of 7.10. That leaves out a polar vibration that came out imaginary or at zero, so a real crystal's value may be far higher for a field along that vibration's dipole.", "The lowest optical vibration's kinetic energy is 87% Na, and the highest one's 95% F.", "Where the gap without exact exchange is narrow or closed, as it is here, HSE06's electronic permittivity can be far off.", "The structure's symmetry forbids piezoelectricity.", "For comparison, the crystal was relaxed again and calculated wholly in PBEsol, with a U of 4 eV on Ti. Its volume there is 0.9% larger. Its gap on the k-mesh is then 2.02 eV. That gives a mean electronic permittivity of 2.40 and no firm static one, with the lowest vibration at 32i cm⁻¹. That relaxation, and any run in PBEsol with phonons or Berry phases, count in this record's times, but not in its values.", "The remaining notes are on the crystal's structure and ground state.", "The magnetic order is undecided, since the lowest states are too close to rank with confidence.", "The gap depends on the order: in r²SCAN+U and on the same k-points, another state, with opposed spins and no net moment, has a gap that is 0.08 eV wider."]}, "run_times": {"this_property": ["r²SCAN+U finite-difference Γ-point phonons with their ground state (15 atoms, 120 k-points, spin-polarised): 22 min on 16 vCPUs (AMD EPYC).", "r²SCAN+U single point with Berry-phase polarisation, 28 runs (15 atoms, 245 k-points, spin-polarised): 18 to 76 s each on 16 vCPUs (AMD EPYC), summing to 22 min.", "HSE06 single point (15 atoms, 45 k-points, spin-polarised): 3.0 min on 16 vCPUs (AMD EPYC).", "HSE06 DFPT permittivity and Born charges with their ground state (15 atoms, 45 k-points, further k-points of its own for the field's response, spin-polarised): 5.2 min on 32 vCPUs (AMD EPYC).", "PBEsol+U single point, 4 runs (15 atoms, spin-polarised): from 8 s (30 k-points, light settings) to 14 s (48 k-points) on 4 vCPUs (AMD EPYC), summing to 42 s.", "PBEsol+U single point (15 atoms, 192 k-points, spin-polarised): 12 s on 16 vCPUs (AMD EPYC).", "PBEsol+U search for the lowest filling of the orbitals, 2 runs (15 atoms, 12 k-points, spin-polarised, light settings): 6 to 67 s each on 4 vCPUs (AMD EPYC).", "PBEsol+U relaxation (15 atoms, 48 k-points, spin-polarised, 6 steps): 12 s on 16 vCPUs (AMD EPYC).", "PBEsol+U single point with band energies, 3 runs (15 atoms, 192 k-points, spin-polarised): from 12 s (bands at 15 k-points) to 16 s (bands at 68 k-points) on 16 vCPUs (AMD EPYC), summing to 44 s.", "PBEsol+U DFPT Γ-point phonons, permittivity and Born charges with their ground state (15 atoms, 75 k-points, 144-point k-mesh for the field's response in a reduced basis, spin-polarised): 11 min on 16 vCPUs (AMD EPYC).", "Together these used 19 vCPU-hours."]}}